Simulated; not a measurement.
{"formula": "Rb2K2HgAs2", "space_group": "R-3m", "property": "refractive index and optical absorption", "method": {"name": "r²SCAN+rVV10 by independent particles, moved to HSE06's gap, without excitons, local fields, phonons or spin–orbit coupling", "program": "dft", "known_error": "In our tests on 54 crystals with direct gaps over 1.2 eV, it missed the refractive index measured below the gap by 3% on average, while Abbe numbers were about a quarter too high, and absorption near the edge was often only half the measured."}, "notes": ["If p, d or f levels of Hg form a band edge, spin–orbit coupling mixes them, which can brighten a weak or forbidden transition, though not one that parity forbids, and can shrink the spread between polarisations.", "The onsets share the error of HSE06's gap. In our tests on 150 semiconductors to which it gave 1 to 4 eV, HSE06 missed the measured gap by 0.3 eV on average, and was up to about 1 eV too narrow in ionic ones.", "The remaining notes are on the crystal's structure and ground state.", "Without spin–orbit coupling, a narrow gap in r²SCAN+rVV10 of a compound of Sb, Te, Hg or Tl can be too wide as well as too narrow."], "caution": "Some of these results are doubtful; see the notes after them.", "structure": {"cell": {"a": 5.778, "c": 28.701}, "sites": [["Rb", "6c", 0, 0, 0.2064], ["K", "6c", 0, 0, 0.385], ["Hg", "3a", 0, 0, 0], ["As", "6c", 0, 0, 0.0864]], "relaxed_in": "r²SCAN+rVV10", "starting_structure": "a calculated one from the Open Quantum Materials Database"}, "values": {"refractive_index_at_long_wavelengths": 2.34, "electronic_permittivity": 5.49, "refractive_index_at_589_nm": 2.97, "refractive_index_at_589_nm_by_polarisation": {"across c": 2.48, "along c": 3.75}, "birefringence_at_long_wavelengths": 0.709, "birefringence_at_589_nm": 1.269, "abbe_number": null, "onset_of_direct_absorption_at_1_per_μm_eV": 2.05, "onset_above_band_gap_eV": 0.76, "onset_of_direct_absorption_at_10_per_μm_eV": 2.43, "direct_absorption_at_589_nm_per_μm": 1.3, "efficiency_of_an_ideal_solar_cell_0.5_μm_thick_by_direct_absorption_percent": 16.1}, "ground_state": {"method": "r²SCAN+rVV10", "program": "dft", "energy_above_hull_meV_per_atom": 4, "magnetic_order": "none"}, "notes_on_the_results": {"notes": ["Every transition is moved up by 0.37 eV, which makes the least direct gap 1.39 eV, as in HSE06. The band gap in HSE06 is 1.29 eV, and without phonons nothing is absorbed between the two.", "The transition across r²SCAN+rVV10's least direct gap, at Γ, is forbidden or nearly so: its Kane energy 2|p|²/m is under 0.01 eV. The first transition at that point whose mean Kane energy is 1 eV or more lies 0.74 eV higher.", "Direct absorption that is under 1 per μm, but can still matter in a thick piece, begins at the least direct gap of 1.39 eV.", "Some polarisation reaches 1 per μm at 1.96 eV, and at 2.22 eV all of them do, a spread of 0.26 eV. By axis, it is first reached at 1.96 eV across c and 2.22 eV along c.", "Up to 8 eV, the mean ε₂, smoothed by 0.1 eV, has peaks of 7.9 at 2.7 eV, 8.1 at 4.5 eV and 3.8 at 6.1 eV.", "Light of 589 nm lies above the direct gap, so the index there is the real part of a complex one, which we haven't tested and which can change fast with the wavelength. The mean index rises by 0.2626 from 656 to 486 nm, for an Abbe number of 7.5, which doesn't count, since the crystal absorbs at or near those wavelengths.", "Sunlight (AM1.5G) offers 36.1 mA/cm² above the band gap of 1.29 eV, of which a film 500 nm thick on a mirror, with no reflection at its front, absorbs 17.9 by direct transitions. With only the radiative loss of a perfect absorber with that gap, a film's efficiency would be 16.1%.", "Spin–orbit coupling, which is left out, narrows the least direct gap by 0.09 eV, and may move the onsets by as much."]}, "run_times": {"this_property": ["HSE06 single point with band energies (7 atoms, 64 k-points, bands at 2 k-points): 37 s on 16 vCPUs (Intel Xeon).", "r²SCAN+rVV10 single point with independent-particle optics (7 atoms, 108 k-points, 90 bands, k·p interpolation between the k-points): 92 s on 4 vCPUs (Intel Xeon).", "r²SCAN+rVV10 single point with independent-particle optics (7 atoms, 108 k-points, 1 k-point for the optics, 13 empty bands): 25 s on 4 vCPUs (Intel Xeon).", "Together these used 18 vCPU-minutes."]}}